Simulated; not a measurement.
{"material": "amorphous Si₈₇Li₁₃ oxide", "family": "silicate glasses and oxynitrides", "design": {"base": "Si", "second": "Li", "second_percent": 13, "third": null, "third_percent": 0, "fourth": null, "fourth_percent": 0, "nitrogen": 0}, "nominal_atomic_percent": {"Li": 4.63, "O": 64.35, "Si": 31.02}, "method": "One cell of this glass, which learned potentials quenched from the melt and DFT then relaxed. One cell's values scatter about the glass's. Springs kept the hot anions from pairing. So fast a quench leaves more disorder than a real glass has, and the composition may really crystallise or unmix. VASP then calculated the cells in r²SCAN+rVV10 at one k-point, without spin. A cell counts as relaxed if no force is over 0.15 eV/Å. A learned potential proposes how the ions follow a strain or a field, and directions in which it slides are pinned. That can leave one cell's modulus a fifth too high. The moduli are Voigt's averages, an upper bound. Neighbours are counted within 1.32 times the cation's usual distance to its three nearest anions, and their means are over the cations. The mean bond length averages each kind of bond's median. The formation energy is from the elements' crystals and molecules, whose runs had their own cutoff and k-meshes, with no correction. The electrons' responses are plain r²SCAN's. The spectrum is of independent electrons on a finer mesh, with the empty bands raised by HSE06's shift. Tauc's line is fitted where α is 30,000 to 200,000 per cm, and no gap is given where it ends well below the cells' lowest transitions. The index is at 633 nm, from ε∞ in a finite field, with that spectrum's dispersion.", "check_against_measurements": {"summary": "Against measurements on dense films and bulk glasses of oxides and oxynitrides, this method's mean error, and its root-mean-square error in a change, were: density 1% low and 5% (45 cases); Young's modulus 18% low and 21% (29 cases); index 1% high and 3% (34 cases); dielectric constant κ 3% low and 37% (76 cases); Tauc gap 13% low and 23% (31 cases, and 1 with no value). Over amorphous materials of all sorts, they were 1% high and 2% for 50 bond lengths, and 1% high and 13% for 53 coordination numbers. No formation energy or thermal conductivity was compared.", "properties": {"density": {"bar": "met", "least_change_taken_as_resolved": "12%"}, "Young's modulus": {"bar": "missed, with an error in a change of 21% (23% among films), against a bar of 11% and 64% for predicting no change", "least_change_taken_as_resolved": "26%"}, "refractive index": {"bar": "missed, with an error in a change of 4.1% among films, against a bar of 3.5% and 19% for predicting no change", "least_change_taken_as_resolved": "7%"}, "dielectric constant κ": {"bar": "missed, with an error in a change of 37% (45% among films), against a bar of 15% and 90% for predicting no change", "least_change_taken_as_resolved": "45%"}, "Tauc gap": {"bar": "missed, with an error in a change of 23%, against a bar of 9% and 39% for predicting no change", "least_change_taken_as_resolved": "26%"}, "mean bond length": {"bar": "missed, with an error in a change of 2.7% among films, against a bar of 2% and 22% for predicting no change", "least_change_taken_as_resolved": "4%"}, "mean coordination number": {"bar": "missed, with an error in a change of 13% (15% among films), against a bar of 10% and 69% for predicting no change", "least_change_taken_as_resolved": "17%"}}}, "atoms_in_the_cell": {"Li": 6, "O": 65, "Si": 31}, "density_g_per_cm3": 2.283, "youngs_modulus_gpa": 71.86, "mean_coordination": 3.892, "mean_bond_length_angstrom": 1.668, "formation_energy_ev_per_atom": -2.935, "static_dielectric_constant": 4.488, "refractive_index": 1.488, "tauc_gap_ev": 7.465, "bulk_modulus_gpa": 43.313, "shear_modulus_gpa": 29.367, "electronic_dielectric_constant": 2.19, "hse06_gap_between_levels_at_gamma_ev": 6.299, "failures": [], "structure_from_the_learned_potential": {"cubic_cell_side_angstrom": 11.233, "positions_angstrom": {"Li": [[10.84, 7.096, 7.781], [3.343, 1.844, 4.768], [3.213, 11.217, 3.191], [3.037, 7.73, 6.58], [3.883, 8.333, 3.862], [8.936, 6.409, 5.293]], "O": [[8.949, 1.46, 3.779], [4.359, 0.262, 4.792], [6.226, 6.004, 1.892], [2.282, 3.666, 1.558], [0.198, 1.42, 10.296], [9.159, 1.84, 0.036], [9.082, 3.742, 2.338], [4.008, 7.248, 1.859], [2.261, 1.659, 3.324], [0.159, 2.036, 1.675], [10.467, 8.508, 5.285], [0.756, 10.412, 6.376], [10.674, 5.924, 9.671], [4.713, 9.242, 8.936], [8.541, 10.101, 3.684], [5.559, 11.183, 7.236], [5.321, 7.256, 10.809], [1.305, 1.49, 7.508], [9.05, 6.815, 7.08], [9.706, 8.628, 10.305], [10.378, 8.256, 1.696], [1.066, 10.572, 9.057], [9.672, 3.691, 4.891], [7.897, 6.488, 9.384], [10.928, 3.82, 11.096], [6.837, 6.818, 4.504], [0.757, 3.832, 8.656], [4.289, 0.588, 9.472], [7.752, 8.815, 8.431], [3.323, 8.91, 11.136], [10.865, 5.851, 5.054], [10.934, 5.758, 1.891], [7.856, 1.878, 8.83], [3.062, 10.661, 7.437], [7.196, 3.425, 4.27], [8.904, 4.152, 9.158], [4.377, 7.329, 5.4], [0.09, 10.291, 0.298], [8.63, 6.228, 2.871], [5.424, 2.316, 5.952], [8.746, 10.071, 1.045], [2.32, 0.361, 11.203], [8.797, 5.448, 0.317], [6.88, 0.845, 10.938], [4.611, 0.88, 0.863], [0.933, 7.465, 3.612], [1.278, 7.357, 6.437], [9.52, 10.98, 5.84], [5.787, 9.783, 0.035], [7.055, 0.416, 5.236], [5.577, 4.906, 5.75], [7.119, 8.377, 2.365], [7.612, 3.581, 6.869], [0.727, 3.837, 3.561], [0.769, 3.632, 6.123], [1.551, 7.564, 1.122], [10.025, 2.502, 7.477], [3.378, 2.768, 10.606], [6.388, 6.972, 7.128], [4.324, 4.97, 0.442], [2.979, 9.46, 2.585], [10.185, 9.319, 7.82], [8.949, 10.961, 9.574], [1.953, 5.054, 10.561], [6.606, 10.979, 2.155]], "Si": [[4.803, 8.771, 10.494], [0.386, 7.323, 5.142], [10.503, 9.784, 6.291], [10.067, 9.301, 0.513], [9.391, 5.255, 1.802], [0.382, 2.82, 7.469], [8.698, 3.057, 3.774], [7.143, 6.863, 2.909], [7.761, 9.851, 2.312], [1.395, 2.719, 2.558], [4.98, 6.36, 0.911], [10.703, 2.268, 0.238], [1.529, 11.116, 7.596], [0.494, 4.684, 9.985], [5.711, 6.543, 5.704], [2.914, 8.42, 1.412], [2.982, 4.117, 0.196], [8.596, 3.055, 8.03], [5.958, 0.009, 0.699], [9.051, 5.54, 9.954], [11.182, 4.256, 4.884], [8.248, 1.065, 10.165], [0.342, 7.237, 2.115], [5.539, 0.659, 5.748], [8.506, 0.158, 4.65], [7.774, 7.234, 7.926], [6.448, 3.55, 5.728], [4.442, 10.725, 8.285], [3.642, 1.193, 10.826], [0.919, 11.228, 10.52], [9.1, 9.46, 9.026]]}}, "structure_relaxed_by_dft": {"cubic_cell_side_angstrom": 11.24, "positions_angstrom": {"Li": [[10.866, 7.114, 7.795], [3.53, 1.896, 4.679], [3.14, 11.205, 3.256], [3.048, 7.605, 6.629], [3.896, 8.436, 3.92], [8.926, 6.422, 5.278]], "O": [[8.961, 1.466, 3.772], [4.394, 0.2, 4.775], [6.237, 6.007, 1.882], [2.269, 3.683, 1.57], [0.204, 1.42, 10.32], [9.169, 1.827, 0.056], [9.084, 3.741, 2.328], [4.03, 7.271, 1.855], [2.286, 1.688, 3.351], [0.169, 2.038, 1.695], [10.472, 8.526, 5.279], [0.777, 10.417, 6.376], [10.673, 5.93, 9.686], [4.727, 9.265, 8.947], [8.555, 10.111, 3.688], [5.575, 11.208, 7.247], [5.321, 7.258, 10.802], [1.284, 1.497, 7.523], [9.064, 6.82, 7.086], [9.709, 8.627, 10.297], [10.389, 8.238, 1.676], [1.068, 10.58, 9.058], [9.653, 3.715, 4.886], [7.893, 6.515, 9.391], [10.92, 3.817, 11.114], [6.855, 6.803, 4.502], [0.742, 3.829, 8.676], [4.306, 0.6, 9.49], [7.759, 8.835, 8.418], [3.314, 8.908, 11.139], [10.857, 5.864, 5.046], [10.949, 5.743, 1.881], [7.853, 1.888, 8.866], [3.075, 10.707, 7.451], [7.186, 3.416, 4.249], [8.89, 4.178, 9.133], [4.389, 7.335, 5.397], [0.088, 10.285, 0.29], [8.645, 6.231, 2.864], [5.398, 2.302, 5.89], [8.753, 10.062, 1.044], [2.328, 0.347, 11.209], [8.799, 5.45, 0.307], [6.89, 0.805, 10.95], [4.62, 0.896, 0.87], [0.92, 7.467, 3.609], [1.262, 7.362, 6.44], [9.552, 11.006, 5.837], [5.767, 9.779, 0.072], [7.088, 0.427, 5.259], [5.581, 4.903, 5.743], [7.124, 8.383, 2.377], [7.59, 3.538, 6.86], [0.708, 3.844, 3.568], [0.732, 3.65, 6.139], [1.564, 7.543, 1.123], [10.012, 2.498, 7.488], [3.361, 2.77, 10.626], [6.4, 6.969, 7.123], [4.313, 4.98, 0.45], [2.951, 9.469, 2.587], [10.196, 9.335, 7.816], [8.972, 10.974, 9.582], [1.942, 5.061, 10.573], [6.615, 10.986, 2.169]], "Si": [[4.798, 8.778, 10.502], [0.372, 7.331, 5.138], [10.525, 9.801, 6.289], [10.072, 9.293, 0.502], [9.401, 5.252, 1.79], [0.362, 2.827, 7.481], [8.696, 3.062, 3.765], [7.155, 6.862, 2.904], [7.773, 9.856, 2.317], [1.398, 2.731, 2.579], [4.986, 6.369, 0.905], [10.712, 2.263, 0.258], [1.535, 11.135, 7.601], [0.478, 4.684, 10.004], [5.722, 6.54, 5.7], [2.913, 8.422, 1.414], [2.97, 4.126, 0.204], [8.58, 3.05, 8.035], [5.955, 0.005, 0.718], [9.045, 5.554, 9.948], [11.169, 4.268, 4.889], [8.257, 1.058, 10.186], [0.345, 7.225, 2.108], [5.558, 0.633, 5.743], [8.531, 0.164, 4.65], [7.782, 7.249, 7.924], [6.438, 3.538, 5.708], [4.456, 10.749, 8.298], [3.644, 1.196, 10.842], [0.923, 11.228, 10.527], [9.111, 9.475, 9.022]]}}, "run_times": ["melt and quench on the learned potential PET-MAD-S 1.6 (with VASP's single points, to correct its pressure), 6 runs (99 to 102 atoms): 6,910 to 7,664 s each on 4 vCPUs (AMD EPYC).", "r²SCAN+rVV10 relaxation in VASP, 6 runs (99 to 102 atoms): 218 to 814 s each on 16 vCPUs (AMD EPYC, Intel Xeon).", "r²SCAN response to a field in VASP, 4 runs (99 to 102 atoms): 587 to 1,632 s each on 16 vCPUs (AMD EPYC, Intel Xeon).", "r²SCAN response to a field in VASP (again, by damped steps, as the Born charges had missed their sum rule), 4 runs (99 to 102 atoms): 916 to 2,274 s each on 16 vCPUs (AMD EPYC, Intel Xeon).", "r²SCAN+rVV10 force constants in VASP, 4 runs (99 to 102 atoms): 492 to 1,027 s each on 16 vCPUs (AMD EPYC, Intel Xeon).", "r²SCAN+rVV10 elastic constants in VASP, 6 runs (99 to 102 atoms): 599 to 1,128 s each on 16 vCPUs (AMD EPYC, Intel Xeon).", "HSE06 levels in VASP, 4 runs (99 to 102 atoms): 113 to 153 s each on 16 vCPUs (AMD EPYC, Intel Xeon).", "r²SCAN optical spectrum in VASP, 4 runs (99 to 102 atoms): 320 to 1,031 s each on 16 vCPUs (AMD EPYC, Intel Xeon)."]}